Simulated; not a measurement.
{"formula": "Ta2Se", "space_group": "P4/nmm", "property": "one free layer's structure and bands, and the energy to peel it off the crystal", "method": {"name": "r²SCAN+rVV10", "program": "dft", "known_error": "In our tests its exfoliation energies lay within the wide scatter of measurements for three crystals and 35% under the one measurement for a fourth, and of gapless layers only graphene has been compared, whose work function it put 0.3 eV too low."}, "notes": ["The layer's values leave out spin–orbit coupling.", "The shortest contact between the crystal's layers is Se–Se.", "The layer was relaxed with about 14 Å of vacuum between its images, keeping its symmetry, and wasn't tested for distortions or unstable vibrations. Its cell is converged to about 0.3% by its stress, with any steps made between relaxations in fixed cells.", "The space group and the ground state are the bulk crystal's, as are the sizes of the errors in the later notes, though their warnings about the method hold for the layer too."], "caution": "The crystal's structure or ground state is in some doubt; see the notes after the results.", "values": {"exfoliation_energy_meV_per_Å2": 33.8, "exfoliation_energy_meV_per_atom": 64, "layer_band_gap_eV": 0.0, "layer_states_at_fermi_level_per_eV_per_atom": 0.75, "layer_work_function_eV": 3.73, "layer_magnetic_order": "none", "layer_thickness_between_outermost_nuclei_Å": 7.21, "layer_strain_when_freed_percent": 0.0, "layer_spacing_in_the_crystal_Å": 9.98, "shortest_contact_between_layers_Å": 3.66}, "structure": {"free_layer": {"layer_group_in_its_standard_setting": "p4/nmm", "cell": {"a": 3.367, "b": 3.367, "gamma": 90.0}, "columns": ["element", "x", "y", "height_Å"], "atoms": [["Ta", 0.0, 0.0, -2.38], ["Ta", 0.5, 0.5, -0.762], ["Ta", 0.0, 0.0, 0.762], ["Ta", 0.5, 0.5, 2.38], ["Se", 0.5, 0.5, -3.607], ["Se", 0.0, 0.0, 3.607]], "relaxed_in": "r²SCAN+rVV10"}, "bulk_crystal": {"origin_choice": 2, "cell": {"a": 3.367, "c": 9.984}, "sites": [["Ta", "2c", 0.25, 0.25, 0.0763], ["Ta", "2c", 0.25, 0.25, 0.7605], ["Se", "2c", 0.25, 0.25, 0.3605]], "relaxed_in": "r²SCAN+rVV10", "starting_structure": "a measured one from the Crystallography Open Database"}}, "ground_state": {"method": "r²SCAN+rVV10", "program": "dft", "energy_above_hull_meV_per_atom": 0, "magnetic_order": "none"}, "notes_on_the_results": {"notes": ["The remaining notes are on the crystal's structure and ground state.", "Learned potentials relaxed some other structures of this formula and put them higher, and DFT didn't calculate them, so one may still be lower."]}, "run_times": {"this_property": ["r²SCAN+rVV10 single point, 2 runs (6 atoms, 2,023 k-points): 8 to 21 s each on 16 vCPUs (Intel Xeon).", "r²SCAN+rVV10 single point, 4 runs (6 atoms, 289 k-points, cell with vacuum): from 11 s to 37 s (spin-polarised) on 4 vCPUs, summing to 1.7 min.", "r²SCAN+rVV10 relaxation in a fixed cell, 2 runs (6 atoms, 289 k-points, cell with vacuum, 4 steps): 12 to 28 s each on 16 vCPUs.", "r²SCAN+rVV10 single point with band energies (6 atoms, 289 k-points, bands at 120 k-points, cell with vacuum): 18 s on 16 vCPUs (AMD EPYC).", "Together these used 30 vCPU-minutes."]}}